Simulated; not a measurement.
{"formula": "RbK2GeSe3", "space_group": "C2/m", "property": "orbital make-up of the electronic states", "method": {"name": "r²SCAN+rVV10, with Löwdin's projections of the states", "program": "our DFT code", "known_error": "In our tests on 61 crystals, our DFT code and VASP agreed within 0.05 eV on a centre and 1 point on a share nine times in ten, but another choice of orbitals often changes a share by 10 to 60% of itself, and typically moves a centre by 0.1 eV, or by 0.3 for an early metal's d and 0.7 for a metal's p."}, "notes": ["Our DFT code projects the states on free atoms' orbitals, made orthogonal by Löwdin's method, and our own script averages over energy, so counts and shares are approximate.", "A shell's centre is the mean energy of the middle 80% of its filled states, over all its element's atoms, and its marks are the means around their 10% and 90% points. Its count includes its share of the bonds, so a formally empty shell has one too.", "Energies are from the valence-band top, and states are counted down to −17 eV. A shell may have gaps between its marks, so its centre is a mean and needn't be a level. Weight in a distant band can pull a mark far out, and the centre too.", "The shares of the highest filled and the lowest empty state are means over any states that are degenerate with them. Those within 0.3 eV can differ, since a flatter band nearby can outweigh that state.", "The rest of the states lies in shells that aren't named, such as most elements' outer s, or in no orbital, as between the atoms. Most metals' empty p shells aren't projected on, so their neighbours' counts and shares take in part of that weight.", "These states are calculated without spin–orbit coupling, which would split Rb 4p and Se 4p.", "The remaining notes are on the crystal's structure and ground state.", "The gap in r²SCAN+rVV10 is typically 20 to 30% too narrow, by our tests."], "structure": {"cell": {"a": 9.061, "b": 12.955, "c": 8.453, "beta": 115.34}, "sites": [["Rb", "4g", 0, 0.1604, 0], ["K", "4f", 0.25, 0.25, 0.5], ["K", "4i", 0.2906, 0, 0.8205], ["Ge", "4i", 0.3855, 0, 0.3527], ["Se", "4i", 0.1341, 0, 0.3773], ["Se", "8j", 0.0908, 0.3514, 0.7962]], "relaxed_in": "r²SCAN+rVV10", "starting_structure": "a calculated one, made by putting other elements into a structure from the Materials Project or the Crystallography Open Database and relaxing it with the learned potential PET-OMat"}, "values": {"filled_shells": {"Rb 4p": {"electrons_per_atom": 6.0, "centre_eV": -10.57, "lower_mark_eV": -10.9, "upper_mark_eV": -10.4}, "K 3p": {"electrons_per_atom": 6.0, "centre_eV": -13.49, "lower_mark_eV": -13.7, "upper_mark_eV": -13.3}, "Ge 4s": {"electrons_per_atom": 1.3, "centre_eV": -8.71, "lower_mark_eV": -13.0, "upper_mark_eV": -5.2}, "Ge 4p": {"electrons_per_atom": 2.4, "centre_eV": null, "lower_mark_eV": null, "upper_mark_eV": -1.7}, "Se 4p": {"electrons_per_atom": 4.9, "centre_eV": -1.32, "lower_mark_eV": -3.6, "upper_mark_eV": -0.4}}, "shares_within_0.3_eV_of_the_valence_band_top_percent": {"Se 4p": 83, "Ge 4p": 9, "Ge 4s": 3, "the rest": 5}, "shares_within_0.3_eV_of_the_conduction_band_bottom_percent": {"Se 4p": 45, "Ge 4s": 31, "Ge 4p": 2, "the rest": 22}, "shares_of_the_highest_filled_state_percent": {"Se 4p": 82, "Ge 4p": 11, "Ge 4s": 3, "the rest": 4}, "shares_of_the_lowest_empty_state_percent": {"Se 4p": 42, "Ge 4s": 31, "Ge 4p": 1, "the rest": 26}}, "ground_state": {"method": "r²SCAN+rVV10", "program": "our DFT code", "energy_above_hull_meV_per_atom": 6, "magnetic_order": "none"}, "notes_on_the_results": {"notes": ["Part of Ge 4p lies far down, among the s bands, which pull its lower mark down to −11.9 eV, and can pull its centre too, which comes out at −4.53 eV, so neither is given as a value.", "The highest energy at which Rb 4p holds most of the states is −10.35 eV, and the next band begins 2.30 eV above that. The highest energy at which K 3p holds most of the states is −13.30 eV, and the next band begins 0.25 eV above that."]}, "run_times": {"this_property": ["Our DFT code, r²SCAN+rVV10 single point with density of states (14 atoms, 4×4×4 k-mesh, 8×8×8 k-mesh for the density of states): 41 s on 16 vCPUs (AMD EPYC)."]}}